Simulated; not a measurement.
{"formula": "MgZr4C3", "space_group": "R-3m", "property": "electric field gradients and quadrupole couplings", "method": {"name": "r²SCAN", "program": "dft", "known_error": "In our tests on 74 crystals, 83 quadrupole couplings of various elements lay typically 10% from the measured ones, and within 25% four times in five, though small ones can be far off."}, "notes": ["The gradients are for atoms at rest. Vzz is the tensor's principal value of largest size. A coupling is the size of eQVzz/h, for the isotope's tabulated quadrupole moment Q (Stone, IAEA, INDC(NDS)-0833, 2021). A site's number counts its element's sites in the structure's order."], "caution": "Some of these results are doubtful; see the notes after them.", "structure": {"cell": {"a": 3.342, "c": 39.792}, "sites": [["Mg", "3a", 0, 0, 0], ["Zr", "6c", 0, 0, 0.1338], ["Zr", "6c", 0, 0, 0.4011], ["C", "3b", 0, 0, 0.5], ["C", "6c", 0, 0, 0.2367]], "relaxed_in": "r²SCAN", "starting_structure": "a calculated one, made by putting other elements into a structure from the Materials Project or the Crystallography Open Database and relaxing it with the learned potential PET-OMat"}, "values": {"sites": {"Mg": {"Vzz_1e21_V_per_m2": -1.76, "asymmetry": 0.0, "Vzz_axis": "along c", "isotope": "25Mg", "quadrupole_coupling_size_MHz": 8.47, "highest_NQR_line_MHz": 2.54}, "Zr1": {"Vzz_1e21_V_per_m2": 0.16, "asymmetry": 0.0, "isotope": "91Zr", "quadrupole_coupling_size_MHz": 0.693, "highest_NQR_line_MHz": 0.208}, "Zr2": {"Vzz_1e21_V_per_m2": 8.03, "asymmetry": 0.0, "isotope": "91Zr", "quadrupole_coupling_size_MHz": 34.2, "highest_NQR_line_MHz": 10.3}, "C1": {"Vzz_1e21_V_per_m2": 0.67, "asymmetry": 0.0}, "C2": {"Vzz_1e21_V_per_m2": 0.48, "asymmetry": 0.0}}}, "ground_state": {"method": "r²SCAN", "program": "dft", "energy_above_hull_meV_per_atom": 16, "magnetic_order": "none"}, "notes_on_the_results": {"notes": ["At Zr1, Zr2, C1 and C2, a coarser mesh of k-points may change the gradient by up to a quarter, or by 0.04 × 10²¹ V/m² where it is small."]}, "run_times": {"this_property": ["r²SCAN single point with electric field gradients, 2 runs (8 atoms): 6 s (1,600 k-points) and 10 s (3,125 k-points) on 16 vCPUs (AMD EPYC)."]}}